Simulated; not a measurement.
{"formula": "La2YB10O19", "space_group": "C2", "property": "magnetic moments under pressure", "method": {"name": "r²SCAN, from cells of slightly less and more volume with the shape and atoms relaxed, at 0 K", "program": "dft", "known_error": "In our tests of r²SCAN on three strongly magnetic metals, the net moment's fall with pressure was within 12% of the measured one in two of them, but three times too small in YFe₂, and in 29 crystals whose d ln m/d ln V was 1 or more, another meta-GGA found no magnetic order in half, and typically differed by a factor of two in the rest."}, "notes": ["The remaining notes are on the crystal's structure and ground state.", "Without a U, r²SCAN can turn an insulating oxide or halide with moments into a metal.", "r²SCAN can give a metal moments that are too large, or that the real one lacks, and can choose the wrong order."], "caution": "Some of these results are doubtful; see the notes after them.", "structure": {"cell": {"a": 11.077, "b": 6.58, "c": 9.152, "beta": 91.1}, "sites": [["La", "4c", 0.1613, 0, 0.6399], ["Y", "2a", 0, 0.178, 0], ["B", "4c", 0.0407, 0.679, 0.3337], ["B", "4c", 0.068, 0.3107, 0.3753], ["B", "4c", 0.1121, 0.4412, 0.7715], ["B", "4c", 0.1768, 0.9937, 0.2934], ["B", "4c", 0.2376, 0.9883, 0.0284], ["O", "2b", 0, 0.2393, 0.5], ["O", "4c", 0.013, 0.2916, 0.7556], ["O", "4c", 0.0737, 0.8781, 0.3601], ["O", "4c", 0.0698, 0.6467, 0.7281], ["O", "4c", 0.1104, 0.5244, 0.3865], ["O", "4c", 0.1537, 0.0229, 0.1377], ["O", "4c", 0.1453, 0.4393, 0.9295], ["O", "4c", 0.1787, 0.1905, 0.3683], ["O", "4c", 0.1955, 0.014, 0.8921], ["O", "4c", 0.2133, 0.3803, 0.6823]], "relaxed_in": "r²SCAN", "starting_structure": "a guess, made by putting other elements into another crystal's structure, and relaxing or resizing it with learned potentials"}, "values": {"log_moment_slope_with_log_volume": null, "hydrostatic_bulk_modulus_GPa": 109}, "ground_state": {"method": "r²SCAN", "program": "dft", "energy_above_hull_meV_per_atom": 66, "magnetic_order": "ferromagnetic", "kind_of_order_is_decided_in_this_method": false}, "notes_on_the_results": {"notes": ["With 2% less and more volume (steps of 0.02 in ln V), and the shape and atoms relaxed, in the same magnetic order, the pressure changes by +2.27 and −2.10 GPa, which is a bulk modulus of 109 GPa. Each 1% of volume changes a by 0.30%, b by 0.29% and c by 0.41%, and the angles too.", "The moments are too weak for a slope, at 0.033 μB per atom. From the squeezed cell to the stretched one, the integral of the spin density's size is 0.033, 0.033 and 0.033 μB per atom.", "Its elastic constants didn't settle whether the structure is mechanically stable, and these results are for it with its symmetry kept.", "The remaining notes are on the crystal's structure and ground state.", "The magnetic order is undecided, since the lowest states are too close to rank with confidence.", "The ground state's Fermi level lies about 0.3 eV above a gap of about 5.8 eV, with 1 electron between them for every 32 atoms. A functional without exact exchange, or a high symmetry, can spread out a carrier that the real crystal traps."]}, "run_times": {"this_property": ["r²SCAN relaxation in a fixed cell, 9 runs (32 atoms, 288 k-points, spin-polarised): from 2.7 min (2 steps) to 5.3 min (6 steps) on 16 vCPUs (AMD EPYC), summing to 38 min."]}}